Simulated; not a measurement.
{"material": "Hf0.5Zr0.5O2 with Gd on 6.25% of the cation sites, Ce on 3.12% of the cation sites and compensating vacancies on 1.56% of the O sites, stress-free", "series": ["Hf0.5Zr0.5O2 with 2 X on cation sites, 1 Ce on cation sites and 1 anion vacancy, in a cell of 32 formula units, stress-free: the element X changes", "Hf0.5Zr0.5O2 with 2 Gd on cation sites, 1 X on cation sites and 1 anion vacancy, in a cell of 32 formula units, stress-free: the element X changes", "Fluorite oxides with 2 Gd on cation sites, 1 Ce on cation sites and 1 anion vacancy, in a cell of 32 formula units, stress-free: the host changes", "Hf0.5Zr0.5O2 with 2n Gd on cation sites, n Ce on cation sites and n anion vacancies, in a cell of 32 formula units, stress-free: the number n changes"], "method": "Plane-wave PAW DFT in our DFT code, with static nuclei, in a neutral periodic cell of 32 formula units, Zr15Hf14Gd2CeO63. Structures were searched with the learned potential PET-MAD, which also proposed the steps, and relaxed on r²SCAN+rVV10's forces at the k-point (¼, ¼, ¼). Values in r²SCAN, PBEsol and LDA are each relaxed again in that functional, on its own lattice, and HSE06's are single points on the r²SCAN+rVV10 structures. Energies, gaps and charges are taken on four k-points that include Γ, after a search for lower electronic states, which also tries spin in the main method, and in the others if the gap is narrow. A gap is between the last filled and the first empty level there, a defect's included. The smooth cutoff is centred at 570 eV, or 510 eV in HSE06. The cell's edges are free and its angles held, but for the monoclinic phase's own. The polar phase's long axis is a, its polar and spacer layers alternate along b, and its polar axis is c. Space groups are those of the pure oxides. Each phase was tested for a plateau by relaxing its atoms further, towards 0.001 eV/Å, and then its cell if they moved, and any fall of over 0.5 meV per formula unit was kept. The cations are in one fixed quasi-random arrangement. The 4f shell of Gd is held in the core. Coordinations are Hoppe's effective ones, with their weighted bond lengths. PET-MAD tried each compensating vacancy or guest anion on each site in turn, separately in each stress-free phase. The search for the tetragonal phase leans against forms in which Hf and Zr lose their eighth bond, and of two searches for a sevenfold phase, one that keeps it whole is preferred to one that half collapses. Two cells' levels are lined up by the mean electrostatic potential at their O atoms. There is no vibrational, surface or interface energy.", "known_errors": ["The checks against measurements give mean differences, for r²SCAN+rVV10 unless another method is named. Our marks were set beforehand. A value's is in brackets, and changes between compositions or stresses have to be within 50% of their size, with 80% going the right way.", "The polar phase's lattice constants, against measured ones of HfO2 with Ce, Y or Zr and of ZrO2: 0.6% off on 16 values (mark 1%). This met our marks.", "The HSE06 gap, against a film of Hf0.5Zr0.5O2: 6% too high on 1 value (mark 10%). This met our marks.", "The tetragonal phase's energy over the monoclinic's at 0 K, against the heats of that change in hot HfO2 and ZrO2: 28% too high on 2 values (mark 30%); the change is 98% off. This missed our marks.", "Whether the dopants with which one lab found a high remanent polarisation (Y, La, Sr, Ba, Nd, Sm and Er) favour polar over monoclinic HfO2, at 6.25%, more than those with a low one (Al, Ga, In, Mg, Co and Ni): 42 of 42 pairs go the right way. This met our marks. The order within either group wasn't tested.", "Which way HfO2's phases move with more Y, Sr, Ba, Mg or Ce, against experiment: 5 of 6 go the right way. This met our marks. The wrong one is Mg's.", "Other dopants weren't checked, nor the effects of vacancies or strain.", "VASP's r²SCAN+rVV10 differs by 6% on 23 energies (of 36 meV per formula unit on average).", "In undoped crystals, on 33 energies (of 47 meV per formula unit on average), the differences from the RPA are 6% for r²SCAN+rVV10, 33% for r²SCAN, 13% for PBEsol, 35% for LDA and 50% for HSE06.", "A doped cell's stress-free phases are searched twice, the second time harder. So a lower form may remain.", "Another quasi-random arrangement of the dopants changed 84 energies between phases by 24% on average, and 28 meV per formula unit at most."], "energy_over_the_polar_phase_meV_per_formula_unit": {"monoclinic (P2₁/c)": {"r²SCAN+rVV10": -15.9, "r²SCAN": -34.2, "PBEsol": -34.4, "LDA": -19.9, "HSE06": -46.8, "methods_agree_on_the_sign": "yes"}, "antipolar orthorhombic (Pbca)": {"r²SCAN+rVV10": -8.2, "r²SCAN": -4.7, "PBEsol": -5.8, "LDA": -7.7, "HSE06": -1.7, "methods_agree_on_the_sign": "too close to tell"}, "tetragonal (P4₂/nmc)": {"r²SCAN+rVV10": 13.2, "r²SCAN": 17.8, "PBEsol": 10.6, "LDA": -4.1, "HSE06": 15.7, "methods_agree_on_the_sign": "no"}}, "lowest_of_these": {"r²SCAN+rVV10": "monoclinic", "r²SCAN": "monoclinic", "PBEsol": "monoclinic", "LDA": "monoclinic", "HSE06": "monoclinic"}, "r²SCAN+rVV10_over_the_polar_phase_in_two_other_quasi_random_arrangements_searched_once_meV_per_formula_unit": [{"monoclinic": -30.2, "antipolar": -14.4, "tetragonal": 2.3}, {"monoclinic": -13.1, "antipolar": -3.7, "tetragonal": 14.8}], "changes": {"from": "Hf0.5Zr0.5O2, stress-free", "the monoclinic (P2₁/c) phase's energy over the polar phase's, in meV per formula unit": {"r²SCAN+rVV10": 23.0, "r²SCAN": 21.5, "PBEsol": 22.0, "LDA": 24.3, "HSE06": 18.8, "methods_agree_on_the_sign": "yes"}, "the antipolar orthorhombic (Pbca) phase's energy over the polar phase's, in meV per formula unit": {"r²SCAN+rVV10": 8.6, "r²SCAN": 8.3, "PBEsol": 8.2, "LDA": 8.2, "HSE06": 8.8, "methods_agree_on_the_sign": "yes"}, "the tetragonal (P4₂/nmc) phase's energy over the polar phase's, in meV per formula unit": {"r²SCAN+rVV10": -40.7, "r²SCAN": -38.6, "PBEsol": -39.9, "LDA": -43.3, "HSE06": -38.5, "methods_agree_on_the_sign": "yes"}, "the polar phase's gap, in eV": {"r²SCAN+rVV10": -2.54, "r²SCAN": -2.56, "PBEsol": -2.23, "LDA": -2.21, "HSE06": -2.14, "methods_agree_on_the_sign": "yes"}, "the polar phase's last filled and first empty levels, in eV": {"HSE06": [0.01, -2.13]}}, "phases": {"polar orthorhombic (Pca2₁)": {"search": "PET-MAD relaxed 91 starts, of which 91 kept this phase, and r²SCAN+rVV10 refined 16.", "r²SCAN+rVV10": {"a_b_c_A": [5.274, 5.074, 5.109], "volume_per_cation_site_A3": 34.18, "by_element": {"Gd": {"coordination": 6.9, "bond_A": 2.312, "bader_charge_e": 2.21}, "Hf": {"coordination": 6.7, "bond_A": 2.131, "bader_charge_e": 2.73}, "Zr": {"coordination": 6.6, "bond_A": 2.144, "bader_charge_e": 2.69}, "Ce": {"coordination": 6.5, "bond_A": 2.271, "bader_charge_e": 2.37}, "O": {"coordination": 3.4, "bond_A": 2.146, "bader_charge_e": -1.35}}, "mean_anion_shifts_from_fluorite_A": {"tetragonal_along_a": 0.335, "polar_along_c": 0.262, "antipolar_along_c": 0.258}, "rms_shift_from_the_pure_phase_A": 0.13}, "r²SCAN": {"a_b_c_A": [5.289, 5.086, 5.123]}, "PBEsol": {"a_b_c_A": [5.263, 5.068, 5.101]}, "LDA": {"a_b_c_A": [5.216, 5.031, 5.059]}, "gap_eV": {"r²SCAN+rVV10": 2.04, "r²SCAN": 2.02, "PBEsol": 1.8, "LDA": 1.84, "HSE06": 3.58}, "lowest_sites_found": [{"what": "anion vacancy", "bonded_sites": ["Ce", "Hf", "Zr"], "nearest_dopant_A": 2.0}]}, "monoclinic (P2₁/c)": {"search": "PET-MAD relaxed 91 starts, of which 91 kept this phase, and r²SCAN+rVV10 refined 17.", "r²SCAN+rVV10": {"a_b_c_A": [5.323, 5.166, 5.225], "angles_deg": [90.0, 90.0, 99.2], "volume_per_cation_site_A3": 35.47, "by_element": {"Gd": {"coordination": 6.7, "bond_A": 2.291, "bader_charge_e": 2.2}, "Hf": {"coordination": 6.5, "bond_A": 2.121, "bader_charge_e": 2.71}, "Zr": {"coordination": 6.7, "bond_A": 2.144, "bader_charge_e": 2.68}, "Ce": {"coordination": 6.3, "bond_A": 2.255, "bader_charge_e": 2.39}, "O": {"coordination": 3.4, "bond_A": 2.142, "bader_charge_e": -1.35}}}, "r²SCAN": {"a_b_c_A": [5.361, 5.188, 5.22], "angles_deg": [90.0, 90.0, 99.3]}, "PBEsol": {"a_b_c_A": [5.326, 5.166, 5.213], "angles_deg": [90.0, 90.0, 99.5]}, "LDA": {"a_b_c_A": [5.268, 5.121, 5.181], "angles_deg": [90.0, 90.0, 99.4]}, "gap_eV": {"r²SCAN+rVV10": 2.2, "r²SCAN": 2.15, "PBEsol": 1.95, "LDA": 2.02, "HSE06": 3.78}, "last_filled_and_first_empty_levels'_shifts_from_the_polar_phase_eV": {"HSE06": [0.01, 0.21]}, "lowest_sites_found": [{"what": "anion vacancy", "bonded_sites": ["Hf", "Hf", "Zr"], "nearest_dopant_A": 3.6}]}, "antipolar orthorhombic (Pbca)": {"search": "PET-MAD relaxed 91 starts, of which 91 kept this phase, and r²SCAN+rVV10 refined 17.", "r²SCAN+rVV10": {"a_b_c_A": [5.26, 5.051, 5.111], "volume_per_cation_site_A3": 33.95, "by_element": {"Gd": {"coordination": 6.9, "bond_A": 2.31, "bader_charge_e": 2.21}, "Hf": {"coordination": 6.8, "bond_A": 2.133, "bader_charge_e": 2.73}, "Zr": {"coordination": 6.7, "bond_A": 2.148, "bader_charge_e": 2.69}, "Ce": {"coordination": 6.6, "bond_A": 2.279, "bader_charge_e": 2.37}, "O": {"coordination": 3.4, "bond_A": 2.148, "bader_charge_e": -1.35}}}, "r²SCAN": {"a_b_c_A": [5.27, 5.066, 5.127]}, "PBEsol": {"a_b_c_A": [5.251, 5.046, 5.104]}, "LDA": {"a_b_c_A": [5.21, 5.007, 5.061]}, "gap_eV": {"r²SCAN+rVV10": 2.11, "r²SCAN": 2.08, "PBEsol": 1.87, "LDA": 1.92, "HSE06": 3.62}, "last_filled_and_first_empty_levels'_shifts_from_the_polar_phase_eV": {"HSE06": [-0.08, -0.05]}, "lowest_sites_found": [{"what": "anion vacancy", "bonded_sites": ["Ce", "Hf", "Zr"], "nearest_dopant_A": 2.0}]}, "tetragonal (P4₂/nmc)": {"search": "PET-MAD relaxed 91 starts, of which 91 kept this phase, and r²SCAN+rVV10 refined 18.", "r²SCAN+rVV10": {"a_b_c_A": [5.175, 5.102, 5.121], "volume_per_cation_site_A3": 33.81, "by_element": {"Gd": {"coordination": 7.8, "bond_A": 2.347, "bader_charge_e": 2.22}, "Hf": {"coordination": 6.4, "bond_A": 2.128, "bader_charge_e": 2.73}, "Zr": {"coordination": 6.9, "bond_A": 2.162, "bader_charge_e": 2.7}, "Ce": {"coordination": 7.8, "bond_A": 2.319, "bader_charge_e": 2.42}, "O": {"coordination": 3.4, "bond_A": 2.161, "bader_charge_e": -1.36}}, "rms_shift_from_the_pure_phase_A": 0.18, "share_of_Hf_and_Zr_with_eight_bonds_of_those_that_vacancies_allow": 0.87}, "r²SCAN": {"a_b_c_A": [5.203, 5.114, 5.132]}, "PBEsol": {"a_b_c_A": [5.158, 5.094, 5.112]}, "LDA": {"a_b_c_A": [5.1, 5.053, 5.071]}, "gap_eV": {"r²SCAN+rVV10": 2.44, "r²SCAN": 2.35, "PBEsol": 2.19, "LDA": 2.28, "HSE06": 3.95}, "last_filled_and_first_empty_levels'_shifts_from_the_polar_phase_eV": {"HSE06": [-0.08, 0.29]}, "lowest_sites_found": [{"what": "anion vacancy", "bonded_sites": ["Hf", "Hf", "Zr", "Zr"], "nearest_dopant_A": 4.0}]}, "non-polar orthorhombic (Pbcn)": {"search": "PET-MAD relaxed 163 starts, of which 106 kept this phase, and r²SCAN+rVV10 refined 18.", "not_found": "In r²SCAN+rVV10 it relaxed to a structure nearer to the polar phase. It ended 0.12 Å rms from the pure polar phase, with 0 atoms over 0.7 Å from its sites, and 9% of the way to another variant of it. That end lies at +9.1 meV per formula unit from the polar phase."}}, "r²SCAN+rVV10_structure_of_the_polar_phase": {"cell_A": [[10.548, 0.0, 0.0], [0.0, 10.148, 0.0], [0.0, 0.0, 10.218]], "fractional_positions": {"Gd": "0.0117 0.0052 0.0018; 0.5039 0.5006 0.5008", "Hf": "0.0145 0.0096 0.4988; 0.9812 0.2436 0.7489; 0.0108 0.5102 0.5054; 0.9839 0.7417 0.2515; 0.2642 0.2381 0.4977; 0.2630 0.7493 0.5057; 0.5037 0.2343 0.2542; 0.4865 0.2406 0.7527; 0.5170 0.5097 0.9949; 0.4869 0.7450 0.2497; 0.7346 0.0103 0.7511; 0.7669 0.2454 0.0011; 0.7677 0.2410 0.5014; 0.7671 0.7385 0.9969", "Zr": "0.9814 0.2440 0.2522; 0.0150 0.5115 0.9974; 0.9820 0.7429 0.7487; 0.2359 0.0111 0.2528; 0.2325 0.0093 0.7441; 0.2603 0.2334 0.9828; 0.2354 0.5119 0.7481; 0.2674 0.7436 0.9984; 0.5183 0.0078 0.0015; 0.5158 0.0054 0.5030; 0.4864 0.7434 0.7501; 0.7404 0.0061 0.2506; 0.7311 0.5109 0.2490; 0.7335 0.5091 0.7493; 0.7627 0.7415 0.4998", "Ce": "0.2382 0.5053 0.2595", "O": "0.1448 0.1543 0.1295; 0.1167 0.1480 0.3758; 0.1312 0.1481 0.6214; 0.1218 0.1523 0.8659; 0.0705 0.4070 0.1771; 0.1705 0.4083 0.4459; 0.0661 0.4132 0.6880; 0.1889 0.4131 0.9389; 0.1297 0.6543 0.1242; 0.1106 0.6458 0.3803; 0.1318 0.6463 0.6249; 0.1172 0.6420 0.8731; 0.0721 0.9109 0.1995; 0.1861 0.9179 0.4371; 0.0657 0.9111 0.6763; 0.1910 0.9055 0.9187; 0.3882 0.1384 0.1242; 0.3730 0.1056 0.3758; 0.3840 0.1143 0.6227; 0.3682 0.1022 0.8713; 0.3897 0.3525 0.3685; 0.3274 0.3507 0.6603; 0.4272 0.3433 0.9252; 0.3898 0.6105 0.1234; 0.3595 0.6276 0.3747; 0.3745 0.6179 0.6313; 0.3684 0.6074 0.8760; 0.3243 0.8524 0.1721; 0.4342 0.8442 0.4280; 0.3221 0.8499 0.6743; 0.4387 0.8411 0.9295; 0.6413 0.1425 0.1269; 0.6192 0.1398 0.3799; 0.6359 0.1470 0.6285; 0.6138 0.1457 0.8788; 0.5555 0.4058 0.1689; 0.6736 0.3912 0.4121; 0.5721 0.4047 0.6917; 0.6831 0.4109 0.9323; 0.6336 0.6439 0.1230; 0.6180 0.6487 0.3703; 0.6337 0.6465 0.6278; 0.6184 0.6459 0.8754; 0.5688 0.9135 0.1819; 0.6843 0.9101 0.4304; 0.5673 0.9136 0.6826; 0.6854 0.9118 0.9311; 0.8804 0.1163 0.1330; 0.8675 0.1072 0.3790; 0.8847 0.1058 0.6254; 0.8589 0.1161 0.8706; 0.8176 0.3484 0.1752; 0.9282 0.3442 0.4290; 0.8202 0.3442 0.6729; 0.9357 0.3402 0.9293; 0.8839 0.6084 0.1248; 0.8640 0.6050 0.3753; 0.8814 0.6081 0.6256; 0.8656 0.5993 0.8751; 0.8221 0.8438 0.1722; 0.9320 0.8421 0.4288; 0.8155 0.8440 0.6787; 0.9282 0.8271 0.9224"}}, "run_times": ["one phase's search with PET-MAD, and its r²SCAN+rVV10 relaxations in our DFT code, 20 runs (95 atoms): 638 to 4,514 s each on 8 vCPUs (AMD EPYC, AMD EPYC 9755, Intel Xeon).", "tighter r²SCAN+rVV10 relaxations of the phases in our DFT code, 12 runs (95 atoms): 54 to 157 s each on 8 vCPUs (AMD EPYC, Intel Xeon).", "r²SCAN+rVV10 single points in our DFT code, with a search for lower electronic states and Bader charges (95 atoms): 2,875 s on 8 vCPUs (Intel Xeon).", "the phases, bands and saddle relaxed again in r²SCAN, in our DFT code, with steps from PET-MAD (95 atoms): 2,492 s on 8 vCPUs (Intel Xeon).", "tighter r²SCAN relaxations of the phases in our DFT code (95 atoms): 291 s on 8 vCPUs (Intel Xeon).", "r²SCAN single points in our DFT code, with a search for lower electronic states (95 atoms): 1,338 s on 8 vCPUs (Intel Xeon).", "the phases, bands and saddle relaxed again in PBEsol, in our DFT code, with steps from PET-MAD (95 atoms): 1,274 s on 8 vCPUs (AMD EPYC).", "tighter PBEsol relaxations of the phases in our DFT code (95 atoms): 208 s on 8 vCPUs (Intel Xeon).", "PBEsol single points in our DFT code, with a search for lower electronic states (95 atoms): 453 s on 8 vCPUs (AMD EPYC).", "the phases, bands and saddle relaxed again in LDA, in our DFT code, with steps from PET-MAD (95 atoms): 1,510 s on 8 vCPUs (Intel Xeon).", "tighter LDA relaxations of the phases in our DFT code (95 atoms): 218 s on 8 vCPUs (Intel Xeon).", "LDA single points in our DFT code, with a search for lower electronic states (95 atoms): 844 s on 8 vCPUs (Intel Xeon).", "HSE06 single points in our DFT code, with a search for lower electronic states (95 atoms): 5,666 s on 16 vCPUs (Intel Xeon).", "r²SCAN+rVV10 single points in our DFT code, with a search for lower electronic states, 2 runs (95 atoms): 325 to 595 s each on 8 vCPUs (Intel Xeon)."]}